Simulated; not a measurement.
{"formula": "NiGa2Cl8", "space_group": "C2/c", "property": "band gap", "method": {"name": "HSE06, without phonons or spin–orbit coupling", "program": "dft", "known_error": "In our tests on 44 magnetic insulators of 3d metals, HSE06 missed the measured gap, mostly an edge of absorption, by 0.7 eV on average, and was usually too wide."}, "notes": ["Excitations within a partly filled d shell can absorb light far below this gap.", "Coordinates of k are in the reciprocal axes of the conventional cell.", "The remaining notes are on the crystal's structure and ground state.", "r²SCAN+U+rVV10 can choose the wrong magnetic order, or give one to a crystal that really has none."], "caution": "The crystal's structure or ground state is in some doubt; see the notes after the results.", "structure": {"cell": {"a": 16.853, "b": 7.423, "c": 11.56, "beta": 131.81}, "sites": [["Ni", "4e", 0, -0.0078, 0.25], ["Ga", "8f", 0.0881, 0.2533, 0.5358], ["Cl", "8f", 0.0735, 0.223, 0.1963], ["Cl", "8f", 0.0866, 0.248, 0.725], ["Cl", "8f", 0.1557, 0.0057, 0.5227], ["Cl", "8f", 0.1654, 0.4938, 0.5565]], "relaxed_in": "r²SCAN+U+rVV10 (U = 2.4 eV on Ni)", "starting_structure": "a calculated one from the Materials Project"}, "values": {"band_gap_eV": 4.4, "gap_type": "indirect", "valence_top_at": "Γ", "conduction_bottom_at": "zone-boundary point k = (0.5, 0.5, −0.5)", "least_direct_gap_eV": 4.44, "least_direct_gap_at": "zone-boundary point k = (0.5, 0.5, 0)", "sizes_of_the_largest_moments_within_atomic_spheres_μB": {"Ni": 1.69}}, "ground_state": {"method": "r²SCAN+U+rVV10", "program": "dft", "energy_above_hull_meV_per_atom": 0, "band_gap_eV": 3.3, "magnetic_order": "antiferromagnetic", "kind_of_order_is_decided_in_this_method": false}, "notes_on_the_results": {"notes": ["The remaining notes are on the crystal's structure and ground state.", "The magnetic order is undecided, since the lowest states are too close to rank with confidence."]}, "run_times": {"this_property": ["HSE06 single point with band energies (22 atoms, 16 k-points, bands at 4 k-points, spin-polarised): 2.5 min on 16 vCPUs (AMD EPYC)."]}}